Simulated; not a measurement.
{"formula": "Sc2Ni4P3", "space_group": "P-62m", "property": "electric field gradients and quadrupole couplings", "method": {"name": "r²SCAN", "program": "our DFT code", "known_error": "In our tests on 74 crystals, 83 quadrupole couplings of various elements lay typically 10% from the measured ones, and within 25% four times in five, though small ones can be far off."}, "notes": ["The gradients are for atoms at rest. Vzz is the tensor's principal value of largest size. A coupling is the size of eQVzz/h, for the isotope's tabulated quadrupole moment Q (Stone, IAEA, INDC(NDS)-0833, 2021). A site's number counts its element's sites in the structure's order.", "The gradient at Ni1, Ni2, Ni3 and Ni4 is less sure than the known error says. In our repeats of gradients over 0.3 × 10²¹ V/m² that passed our other checks, our DFT code's and VASP's sizes differed by over a quarter at 17 of 48 sites of Ni and 12 of 44 of Ir, against 4% of all others."], "caution": "Some of these results are doubtful; see the notes after them.", "values": {"sites": {"Sc1": {"Vzz_1e21_V_per_m2": -0.13, "asymmetry": 0.0, "Vzz_axis": "along c", "isotope": "45Sc", "quadrupole_coupling_size_MHz": 0.676, "highest_NQR_line_MHz": 0.145}, "Sc2": {"Vzz_1e21_V_per_m2": 1.36, "asymmetry": 0.87, "Vzz_axis": "at right angles to c", "isotope": "45Sc", "quadrupole_coupling_size_MHz": 7.25, "highest_NQR_line_MHz": 1.43}, "Sc3": {"Vzz_1e21_V_per_m2": 0.3, "asymmetry": 0.63, "Vzz_axis": "at right angles to c", "isotope": "45Sc", "quadrupole_coupling_size_MHz": 1.57, "highest_NQR_line_MHz": 0.323}, "Ni1": {"Vzz_1e21_V_per_m2": -0.2, "asymmetry": 0.0, "isotope": "61Ni", "quadrupole_coupling_size_MHz": 0.78, "highest_NQR_line_MHz": 0.39}, "Ni2": {"Vzz_1e21_V_per_m2": 1.92, "asymmetry": 0.69, "isotope": "61Ni", "quadrupole_coupling_size_MHz": 7.51, "highest_NQR_line_MHz": 4.04}, "Ni3": {"Vzz_1e21_V_per_m2": 1.44, "asymmetry": 0.68, "isotope": "61Ni", "quadrupole_coupling_size_MHz": 5.64, "highest_NQR_line_MHz": 3.03}, "Ni4": {"Vzz_1e21_V_per_m2": 2.82, "asymmetry": 0.93, "isotope": "61Ni", "quadrupole_coupling_size_MHz": 11.1, "highest_NQR_line_MHz": 6.28}, "P1": {"Vzz_1e21_V_per_m2": 2.75, "asymmetry": 0.0}, "P2": {"Vzz_1e21_V_per_m2": 3.28, "asymmetry": 0.63}, "P3": {"Vzz_1e21_V_per_m2": 1.91, "asymmetry": 0.12}}}, "structure": {"cell": {"a": 12.1, "c": 3.678}, "sites": [["Sc", "2c", "1/3", "2/3", 0], ["Sc", "3f", 0.4401, 0, 0], ["Sc", "3g", 0.8198, 0, 0.5], ["Ni", "1a", 0, 0, 0], ["Ni", "3g", 0.2755, 0, 0.5], ["Ni", "6j", 0.1839, 0.3754, 0], ["Ni", "6k", 0.1243, 0.6408, 0.5], ["P", "3f", 0.1756, 0, 0], ["P", "3f", 0.6509, 0, 0], ["P", "6k", 0.1729, 0.4803, 0.5]], "relaxed_in": "r²SCAN", "starting_structure": "a calculated one from the Materials Cloud three-dimensional crystals database, as copied in the data set Massive Atomic Diversity"}, "ground_state": {"method": "r²SCAN", "program": "our DFT code", "energy_above_hull_meV_per_atom": 0, "magnetic_order": "none"}, "notes_on_the_results": {"notes": ["At Ni1, Ni2, Ni3, Ni4, P1, P2 and P3, a coarser mesh of k-points may change the gradient by up to a quarter, or by 0.04 × 10²¹ V/m² where it is small.", "Where the asymmetry is near 1, Vzz's sign and axis say little."]}, "run_times": {"this_property": ["Our DFT code, r²SCAN single point with electric field gradients, 2 runs (36 atoms): 47 s (176 k-points) and 1.8 min (350 k-points) on 16 vCPUs (AMD EPYC)."]}}